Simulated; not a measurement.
{"formula": "BaFe2(P2O7)2", "space_group": "C2/c", "property": "magnetic ordering temperature, exchange couplings and magnons", "method": {"name": "r²SCAN+U (U = 2.5 eV on Fe) fit to collinear orders' energies, with a classical Monte Carlo", "program": "The DFT code and UppASD 6.0.2", "known_error": "On oxides and fluorides with a U it was mostly too low, and came within a quarter of the measured ordering temperature for 7 of 9 in our first test but only 1 of 11 in a second, where it gave 0.1 to 2 times the measured one, and it was far too high for a ferromagnetic iodide."}, "notes": ["These values belong to the calculated collinear order, which may well not be the real one, and another order would have others.", "The couplings are from the energies of collinear orders, with the relaxed crystal held. 24 runs were made, in cells of up to 84 atoms. The k-meshes have 12 to 18 points.", "The model leaves out anisotropy, which can hold a collinear order against a small gain.", "The Curie–Weiss temperature is much rougher than an ordering temperature, and can have the wrong sign where couplings compete.", "A coupling's neighbours are the number of such pairs that an atom of its first site has, on average.", "With the same couplings, quantum spins S would have mean-field and Curie–Weiss temperatures (S + 1)/S times as large as these classical ones.", "With a U the couplings and magnons may still be too strong. Classical spins order too low, which can hide that in the temperature.", "An element's sites are numbered as they come in the structure.", "The remaining notes are on the crystal's structure and ground state.", "A real form can lie above another if it is made at high pressure or temperature. DFT can also misrank two forms, as r²SCAN puts rutile above anatase, and hcp Co above bcc.", "In our tests on oxides, the gap in r²SCAN with a U missed measured ones by 0.5 eV on average, and was about as often too wide as too narrow.", "r²SCAN+U can choose the wrong magnetic order, or give one to a crystal that really has none."], "caution": "The crystal's structure or ground state is in some doubt; see the notes after the results.", "structure": {"cell": {"a": 10.64, "b": 10.485, "c": 9.71, "beta": 103.21}, "sites": [["Ba", "4c", 0.25, 0.25, 0], ["Fe", "4a", 0, 0, 0], ["Fe", "4e", 0, 0.4506, 0.25], ["P", "8f", 0.0596, 0.3096, 0.5571], ["P", "8f", 0.2194, 0.0436, 0.2992], ["O", "8f", 0.0217, 0.1739, 0.5848], ["O", "8f", 0.0336, 0.4014, 0.8941], ["O", "8f", 0.0654, 0.3304, 0.4051], ["O", "8f", 0.1261, 0.0821, 0.1631], ["O", "8f", 0.1556, 0.0078, 0.4176], ["O", "8f", 0.1821, 0.4421, 0.2146], ["O", "8f", 0.1999, 0.3262, 0.6589]], "relaxed_in": "r²SCAN+U (U = 2.5 eV on Fe)", "starting_structure": "a measured one from the Crystallography Open Database"}, "values": {"curie_temperature_K": null, "mean_field_temperature_K": null, "curie_weiss_temperature_K": -42, "model_keeps_the_order": false, "magnon_bandwidth_meV": null, "mean_spins_with_what_they_induce_μB": {"Fe1": 5.0, "Fe2": 5.0}, "chief_couplings": [{"pair": "Fe1–Fe1", "distance_Å": 4.86, "neighbours": 2, "spins": "parallel", "J_meV": -0.7}, {"pair": "Fe1–Fe1", "distance_Å": 7.47, "neighbours": 2, "spins": "parallel", "J_meV": -0.07}, {"pair": "Fe1–Fe1", "distance_Å": 8.22, "neighbours": 4, "spins": "parallel", "J_meV": -0.05}, {"pair": "Fe2–Fe2", "distance_Å": 4.96, "neighbours": 2, "spins": "parallel", "J_meV": -1.01}, {"pair": "Fe2–Fe2", "distance_Å": 7.6, "neighbours": 2, "spins": "parallel", "J_meV": -0.01}, {"pair": "Fe2–Fe2", "distance_Å": 8.92, "neighbours": 2, "spins": "parallel", "J_meV": -0.02}, {"pair": "Fe1–Fe2", "distance_Å": 5.31, "neighbours": 2, "spins": "opposed", "J_meV": -0.37}, {"pair": "Fe1–Fe2", "distance_Å": 5.34, "neighbours": 2, "spins": "opposed", "J_meV": -0.13}, {"pair": "Fe1–Fe2", "distance_Å": 6.25, "neighbours": 2, "spins": "opposed", "J_meV": -1.47}, {"pair": "Fe1–Fe2", "distance_Å": 6.35, "neighbours": 2, "spins": "opposed", "J_meV": -2.35}, {"pair": "Fe1–Fe2", "distance_Å": 7.99, "neighbours": 2, "spins": "opposed", "J_meV": -0.13}, {"pair": "Fe1–Fe2", "distance_Å": 9.29, "neighbours": 2, "spins": "opposed", "J_meV": 0.0}]}, "ground_state": {"method": "r²SCAN+U", "program": "dft", "energy_above_hull_meV_per_atom": 8, "magnetic_order": "ferrimagnetic"}, "notes_on_the_results": {"notes": ["They are fitted to E = −Σ J e·e over pairs of unit vectors, so a positive J favours parallel spins. There are 15 couplings, out to 9.3 Å, which take in those of longer bonds. Of the couplings, 3 are too small to tell from none, and taken as none. The fit has no separate term for one bond within that reach. The fit misses the energies by 0.00 meV per spin, where those energies span 8.9 meV per spin.", "All of one atom's couplings add up to: Fe1 +7.14, Fe2 +6.82 meV. In such a sum each counts as positive where it favours this order. In the model, parallel spins lie 8.9 meV per spin above this order, with the structure held.", "Cooled in UppASD, the model ends in a spiral or canted state, 0.13 meV per spin below this order. That gain is 3.6% of the cooled state's energy. In that state the Fe2–Fe2 pairs at 4.96 Å that are parallel in this order have a mean cosine of −0.62, and the Fe1–Fe2 pairs at 6.25 Å that are opposed in this order have a mean cosine of −0.43.", "In a classical Monte Carlo (UppASD) the cooled state orders at 13 K, against 28 K in mean field. Since that state isn't the collinear order that was calculated, neither of its temperatures is given as a value.", "The remaining notes are on the crystal's structure and ground state.", "The crystal lies 8 meV per atom above another structure of this formula, a measured one (COD 1562446) in space group P-1.", "Its opposed Fe moments are equal, as in an antiferromagnet, and it counts as ferrimagnetic only because no symmetry relates their sites."]}, "run_times": {"this_property": ["r²SCAN+U single point, 24 runs (spin-polarised): from 15 s (42 atoms, 18 k-points) to 69 s (84 atoms, 12 k-points) on 16 vCPUs, summing to 15 min.", "UppASD, classical Heisenberg Monte Carlo temperature scan with the model's ground state (4 spins and 38 couplings per cell, supercells of some thousands of spins): 23 s on 16 vCPUs (Intel Xeon).", "Together these used 4.2 vCPU-hours."]}}